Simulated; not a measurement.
{"formula": "Al2Se3", "space_group": "Cc", "property": "band gap", "method": {"name": "HSE06, without phonons or spin–orbit coupling, but for the values that name the coupling", "program": "dft", "known_error": "In our tests on 150 semiconductors to which it gave 1 to 4 eV, HSE06 missed the measured gap by 0.3 eV on average, and was up to about 1 eV too narrow in ionic ones."}, "notes": ["HSE06's band edges were sought on its k-mesh, at points where the ground state's bands lie at or near their edges, and where its own levels pointed to a narrower gap. So a place that symmetry doesn't fix is usually taken from those bands, and is only rough.", "Coordinates of k are in the reciprocal axes of the conventional cell."], "structure": {"cell": {"a": 11.823, "b": 6.778, "c": 7.392, "beta": 121.09}, "sites": [["Al", "4a", 0, 0.0658, 0], ["Al", "4a", 0.1589, 0.4036, 0.4878], ["Se", "4a", 0.0291, 0.4141, 0.1034], ["Se", "4a", 0.2021, 0.0885, 0.6276], ["Se", "4a", 0.3628, 0.4111, 0.1151]], "relaxed_in": "r²SCAN", "starting_structure": "a measured one from the Crystallography Open Database"}, "values": {"band_gap_eV": 2.9, "gap_type": "indirect, but nearly direct", "valence_top_at": "near k = (0, 0.28, 0)", "conduction_bottom_at": "Γ", "least_direct_gap_eV": 2.91, "least_direct_gap_at": "Γ", "band_gap_with_spin_orbit_eV": 2.88}, "measured": ["The measured band gap is 3.1 eV, at about 300 K, taken here to be of the form with space group Cc (quoted by Woods-Robinson et al., arXiv:1910.08153, 2019).", "A measured gap includes the effects of vibrations and of spin–orbit coupling, which usually narrow it, and an optical one is lower again by the exciton's binding. Where the gap is indirect, a value that isn't said to be direct or indirect may be the lowest direct gap.", "Measured: band gap 3.1 eV.", "Measured: band gap 3.1 eV (α, monoclinic)."], "ground_state": {"method": "r²SCAN", "program": "dft", "energy_above_hull_meV_per_atom": 0, "band_gap_eV": 2.52, "magnetic_order": "none"}, "notes_on_the_results": {"notes": ["At their nearest, the two edges' k-points lie 0.26 Å⁻¹ apart.", "The gap with spin–orbit coupling is HSE06's, less the 0.02 eV that the coupling takes from the gap in r²SCAN on this structure."]}, "run_times": {"this_property": ["HSE06 single point with band energies (10 atoms, 36 k-points, bands at 5 k-points): 99 s on 16 vCPUs (AMD EPYC).", "r²SCAN+SOC single point with band energies (10 atoms, 36 k-points, with a search for the band edges): 2.5 min on 16 vCPUs (AMD EPYC).", "Together these used 67 vCPU-minutes.", "Of these, the runs added for a study of the band edges with spin–orbit coupling used 40 vCPU-minutes."]}}